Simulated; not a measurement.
{"formula": "CrMn2CoN", "space_group": "P4/mmm", "property": "optical response and colour of a metal", "method": {"name": "r²SCAN", "program": "dft", "known_error": "In our tests on 21 metals, its reflectance near 633 nm missed the measured one by 4 percentage points in the median, but by 19 to 28 in copper, TiN and AuAl₂, and in an earlier test by 38 in VN."}, "notes": ["The spectrum is that of independent particles, without local fields or spin–orbit coupling. The free electrons' damping isn't calculated, but taken as 0.1 eV. The transitions between bands are smeared by 0.1 eV, and their lifetimes, which would smooth peaks and dips, are left out.", "A reflectance is a flat surface's at normal incidence, and the colour is that of its mirror reflection in daylight. They and ε are means over polarisations. The film is free-standing and has that mean ε, and the sunlight is AM1.5G. The sphere is far smaller than the wavelength, and a value for a range is a mean over photon energy.", "These are the figures of the magnetic order that is given, and can change much with that order. The plasma energy and colour can be far off if the moments are false.", "The lowest plasmon is taken as the first energy at which ε₁ rises through zero with an ε₂ under 2, or under 5 if that zero is sharp. The strongest peak of energy loss can lie far higher. Over 8 eV ε₁ often grazes zero, so the plasmon can be many eV wide, and another zero could have counted. Its energy hasn't been tested against measurement.", "The remaining notes are on the crystal's structure and ground state.", "r²SCAN can give a metal moments that are too large, or that the real one lacks, and can choose the wrong order.", "r²SCAN's large moments on Mn made several metals' volumes over 5% too large in our tests."], "structure": {"cell": {"a": 3.951, "c": 3.882}, "sites": [["Cr", "1a", 0, 0, 0], ["Mn", "2e", 0, 0.5, 0.5], ["Co", "1c", 0.5, 0.5, 0], ["N", "1b", 0, 0, 0.5]], "relaxed_in": "r²SCAN", "starting_structure": "a calculated one from the Alexandria database"}, "values": {"unscreened_plasma_energy_of_free_electrons_eV": 3.5, "least_unscreened_plasma_energy_over_polarisations_eV": 2.84, "polarisation_of_plasmon_and_onset": "across c", "lowest_plasmon_eV": 12.33, "interband_onset_eV": null, "reflectance_percent": {"450 nm": 44, "550 nm": 52, "633 nm": 48, "650 nm": 48}, "permittivity_at_633_nm": {"ε1": 5.9, "ε2": 18}, "interband_ε2": {"0.5 eV": 21, "0.75 eV": 26, "1 eV": 22, "1.25 eV": 19, "1.5 eV": 19, "2 eV": 18, "3 eV": 13, "5 eV": 7.1}, "colour_CIELAB": {"L*": 76, "a*": -4, "b*": 6, "C*": 7}, "sunlight_absorbed_by_an_opaque_piece_percent": 50, "daylight_through_a_10_nm_film_percent": 25, "width_of_hyperbolic_range_eV": 0.0, "absorption_of_a_small_sphere_in_water_um2_per_um3": {"400 to 700 nm": 15, "700 to 1350 nm": 5.5}, "mean_interband_ε2_from_800_to_2500_nm": 22}, "ground_state": {"method": "r²SCAN", "program": "dft", "energy_above_hull_meV_per_atom": 223, "magnetic_order": "ferrimagnetic"}, "notes_on_the_results": {"notes": ["The free electrons' plasma energy is 3.50 eV (3.8 across c and 2.8 along c). The plasmon is given for light polarised across c, where the crystal conducts best. That polarisation's ε₁ first rises through zero at 0.85 eV, but with an ε₂ of 24 that is too damped to count as a plasmon. The lowest zero that is sharp, or has little loss, is the plasmon at 12.33 eV.", "Up to 8 eV, the mean ε₂ of the transitions between bands has a local peak of 27 at 0.7 eV. For light polarised across c, the ε₂ of the transitions between bands is already over 1 at 0.3 eV, the lowest energy that is looked at, so no onset is given. A clear window, in which it stays under 1 just above the plasmon, is looked for only where the plasmon lies under 5 eV.", "At 633 nm, depending on the polarisation, it reflects 49% across c and 47% along c, a contrast of 2 points.", "The absorption of a small sphere of it in water has no strong, clear peak between 0.5 and 5 eV, but rises to 64 μm² per μm³ by 5 eV. The sphere's plasmon needs ε₁ near −3.5 and a small ε₂.", "From 4.51 eV to 5.58 eV, ε₁ is negative for one polarisation and positive for another, and that is the widest of several such stretches. But to count as hyperbolic it has to be larger in size than ε₂ in both, and no such range is 0.05 eV wide. Within that stretch it comes nearest at 5.36 eV, where ε is −1.1 + 6.7i across c and 1.8 + 8.4i along c."]}, "run_times": {"this_property": ["r²SCAN single point with independent-particle optics (5 atoms, 1,458 k-points, 79 bands, k·p interpolation between the k-points, spin-polarised): 2.6 min on 4 vCPUs (Intel Xeon)."]}}